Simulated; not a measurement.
{"formula": "HfZr2Ru5B2", "space_group": "P4/mbm", "property": "electric field gradients and quadrupole couplings", "method": {"name": "r²SCAN", "program": "dft", "known_error": "In our tests on 74 crystals, 83 quadrupole couplings of various elements lay typically 10% from the measured ones, and within 25% four times in five, though small ones can be far off."}, "notes": ["The gradients are for atoms at rest. Vzz is the tensor's principal value of largest size. A coupling is the size of eQVzz/h, for the isotope's tabulated quadrupole moment Q (Stone, IAEA, INDC(NDS)-0833, 2021). A site's number counts its element's sites in the structure's order.", "Spin–orbit coupling is left out, which can move the gradients at and beside Hf. In our tests it moved some heavy elements' by next to nothing, and Bi's in Bi₂Se₃ by over half."], "caution": "Some of these results are doubtful; see the notes after them.", "structure": {"cell": {"a": 9.483, "c": 3.122}, "sites": [["Hf", "2a", 0, 0, 0], ["Zr", "4g", 0.175, 0.675, 0], ["Ru", "2c", 0, 0.5, 0.5], ["Ru", "8j", 0.0727, 0.2206, 0.5], ["B", "4g", 0.3781, 0.8781, 0]], "relaxed_in": "r²SCAN", "starting_structure": "a calculated one from the Alexandria database"}, "values": {"sites": {"Hf": {"Vzz_1e21_V_per_m2": -3.4, "asymmetry": 0.0, "isotope": "177Hf", "quadrupole_coupling_size_MHz": 277, "highest_NQR_line_MHz": 59.3}, "Zr": {"Vzz_1e21_V_per_m2": 4.94, "asymmetry": 0.28, "isotope": "91Zr", "quadrupole_coupling_size_MHz": 21.0, "highest_NQR_line_MHz": 6.22}, "Ru1": {"Vzz_1e21_V_per_m2": -9.82, "asymmetry": 0.01, "isotope": "101Ru", "quadrupole_coupling_size_MHz": 109, "highest_NQR_line_MHz": 32.8}, "Ru2": {"Vzz_1e21_V_per_m2": -1.21, "asymmetry": 0.28, "isotope": "101Ru", "quadrupole_coupling_size_MHz": 13.4, "highest_NQR_line_MHz": 3.97}, "B": {"Vzz_1e21_V_per_m2": 0.09, "asymmetry": 0.46, "Vzz_axis": "at right angles to c", "isotope": "11B", "quadrupole_coupling_size_MHz": 0.089, "highest_NQR_line_MHz": 0.046}}}, "ground_state": {"method": "r²SCAN", "program": "dft", "energy_above_hull_meV_per_atom": 0, "magnetic_order": "none"}, "notes_on_the_results": {"notes": ["By Löwdin's projections, B's p orbital along the axis of Vzz holds 0.87 electrons, and the two across it 0.86 each on average. These counts move charge from anions to cations, so they compare only between sites with like neighbours, and to about 0.03 electron. In our tests an imbalance of under 0.2 electron followed the gradient poorly.", "At Hf, Zr, Ru1 and Ru2, a coarser mesh of k-points may change the gradient by up to a quarter, or by 0.04 × 10²¹ V/m² where it is small."]}, "run_times": {"this_property": ["r²SCAN single point with electric field gradients, 2 runs (20 atoms): 15 s (324 k-points) and 26 s (640 k-points) on 16 vCPUs (Intel Xeon).", "r²SCAN single point (20 atoms, 324 k-points): 25 s on 16 vCPUs (Intel Xeon).", "Together these used 18 vCPU-minutes."]}}